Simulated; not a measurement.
{"formula": "SrIrPt", "space_group": "Imma", "property": "magnetic ground state among collinear orders", "method": {"name": "r²SCAN", "program": "dft", "known_error": "On metals with no moment on V to Ni or in an f shell in our tests, it told rightly whether a magnet has a net moment or is an antiferromagnet in 4 of 7, gave moments to 7 of 18 that have no magnetic order, and made weak magnets' moments several times too large. Its competing phases and elements may have used any of our builds. Put on one zero, their energies agreed within 0.13 meV per atom in nine of ten, but about one magnetic run in fifty ended in another state."}, "notes": ["The moments are spins alone, and a site's is that within a sphere whose radius is about 0.4 of its atom's shortest bond.", "The values with spin–orbit coupling rest on a further run, with no atom moved and the spins started along c. All the others leave it out."], "caution": "Some of these results are doubtful; see the notes after them.", "structure": {"cell": {"a": 5.369, "b": 5.525, "c": 7.844}, "sites": [["Sr", "4e", 0, 0.25, 0.6229], ["Ir", "4c", 0.25, 0.25, 0.25], ["Pt", "4a", 0, 0, 0]], "relaxed_in": "r²SCAN", "starting_structure": "a calculated one from the Alexandria database"}, "values": {"magnetic_order": "ferromagnetic", "kind_of_order_is_decided_in_this_method": false, "net_moment_μB_per_formula_unit": 0.14, "magnetisation_T": 0.027, "site_moments_μB": {"Ir": 0.14}, "spin_polarisation_at_fermi_level_percent": -1, "with_spin_orbit": {"net_spin_moment_μB_per_formula_unit": 0.0}, "without_it_on_the_same_k_points": {"net_spin_moment_μB_per_formula_unit": 0.11}, "list_of_orders": [{"order": "parallel spins", "energy_meV_per_magnetic_atom": -2.6}, {"order": "no moments", "energy_meV_per_magnetic_atom": 0}]}, "ground_state": {"method": "r²SCAN", "program": "dft", "energy_above_hull_meV_per_atom": 23}, "notes_on_the_results": {"notes": ["By their coarse meshes of k-points, the list's energies can be several meV off.", "The polarisation is averaged over about 0.1 eV, and is negative since it favours the minority spin.", "The magnetic order is undecided, since the lowest states are too close to rank with confidence. The values are for one of them. DFT often gives a metal weak moments that the real one lacks, so this one's may not be real.", "No state is clearly lower than this one, of those found from nine collinear starts. The list's distances and energies, per Ir, are from rougher runs with fewer k-points, on the structure relaxed from parallel spins. With the full k-points, and relaxed only where that promised a gain, the best other state lies 1.8 meV per Ir higher. One rougher run, whose opposed spins are slight within the atomic spheres, ended 1.8 meV per Ir above parallel spins, and isn't counted among the other states.", "Its states at the Fermi level have no value with spin–orbit coupling, since the ground state and the further runs with it and without it don't all have the same net moment, which may or may not be the coupling's doing.", "The moments vanish in a run with spin–orbit coupling, so the magnetic order that is given may exist only without it."]}}